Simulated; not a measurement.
{"formula": "Cs2Hg3I8·H2O", "space_group": "Cm", "property": "piezoelectric response", "method": {"name": "r²SCAN+rVV10, from the Berry phases and stresses of strained cells, the Born charges and the vibrations at Γ, at 0 K, with the response to a field in r²SCAN", "program": "dft", "known_error": "In our tests of r²SCAN on three crystals like wurtzite, d₃₃ was 2 to 20% from the measured one, and a soft crystal's coefficients, or those whose electrons' and atoms' parts largely cancel, can be much further off."}, "notes": ["The H nuclei's zero-point motion is left out, and can change the response greatly where a hydrogen bond is short or a group of atoms turns easily.", "The coefficients are the independent ones of one domain, in Voigt's notation, with x along a and y in the plane of a and b. e is for a held strain, and d for a free crystal. Both change sign in the inverted crystal.", "The values leave out spin–orbit coupling.", "The remaining notes are on the crystal's structure and ground state.", "The gap of a halide in r²SCAN+rVV10 is typically 25 to 35% too narrow, by our tests.", "With spin–orbit coupling a gap in r²SCAN+rVV10 is usually too narrow, so it needn't be nearer the real one than the gap without."], "caution": "Some of these results are doubtful; see the notes after them.", "structure": {"cell": {"a": 7.401, "b": 21.71, "c": 7.627, "beta": 107.65}, "sites": [["Cs", "4b", 0, 0.1235, 0], ["Hg", "2a", 0.2378, 0, 0.5642], ["Hg", "4b", 0.3556, 0.1955, 0.6394], ["O", "2a", 0.8173, 0, 0.8069], ["H", "2a", 0.6923, 0, 0.8232], ["H", "2a", 0.7929, 0, 0.6747], ["I", "2a", 0.3709, 0, 0.9392], ["I", "2a", 0.8806, 0, 0.3261], ["I", "4b", 0.0091, 0.3045, 1.0119], ["I", "4b", 0.4544, 0.0976, 0.444], ["I", "4b", 0.4495, 0.3103, 0.4946]], "relaxed_in": "r²SCAN+rVV10", "starting_structure": "a measured one from the Crystallography Open Database"}, "values": {"largest_longitudinal_e_C_per_m2": 0.13, "largest_longitudinal_d_pC_per_N": 8.7, "largest_shear_d_pC_per_N": 20.2, "size_of_hydrostatic_d_pC_per_N": 3.5, "largest_longitudinal_g_mV_m_per_N": 125, "largest_thickness_coupling_k2_percent": 1.3, "largest_shear_thickness_coupling_k2_percent": null, "largest_clamped_film_e31f_C_per_m2": 0.17, "largest_harvesting_figure_GPa": 0.32, "e_C_per_m2": {"e11": -0.06, "e12": 0.01, "e13": 0.04, "e15": -0.01, "e24": -0.09, "e26": 0.14, "e31": 0.03, "e32": -0.03, "e33": 0.11, "e35": 0.02}, "d_pC_per_N": {"d11": -4.0, "d12": 0.9, "d13": 2.9, "d15": -0.7, "d24": -12.0, "d26": 16.3, "d31": 1.1, "d32": -4.6, "d33": 7.0, "d35": 0.6}, "elastic_constants_GPa": {"C11": 22.9, "C12": 9.2, "C13": 6.7, "C22": 21.4, "C23": 8.0, "C33": 20.4, "C44": 4.4, "C55": 5.1, "C66": 7.3, "C15": 1.3, "C25": -2.4, "C35": 0.9, "C46": -2.0}}, "ground_state": {"method": "r²SCAN+rVV10", "program": "dft", "energy_above_hull_meV_per_atom": 0, "magnetic_order": "none"}, "notes_on_the_results": {"notes": ["The longitudinal e is largest in size along (x, y, z) = (−0.44, 0.84, 0.33), at −0.13 C/m². Of that, +0.26 comes from the electrons with the atoms held, and −0.39 from the atoms' shifts.", "A plate's most nearly longitudinal thickness vibration has a coupling k² of up to 1.3%, with the plate's normal along (x, y, z) = (0.19, 0.00, 0.98). Along it, the static permittivity with the cell held is 6.5, and the stiffness against stretching is 21 GPa. A shear thickness vibration's k² is too unsure to count as a result, since a small error in the forces would change it by more than a quarter.", "In a film that its substrate holds in the plane, the transverse coefficient e₃₁,f, which is the charge on its faces for a stretch in the plane, is up to 0.17 C/m² in size, with the film's normal along (x, y, z) = (−0.49, 0.78, 0.38). With that normal, e₃₁,f is +0.17 C/m² for a stretch along (x, y, z) = (0.73, 0.61, −0.31), against +0.08 for one across that. Of the +0.17, −0.17 comes from the electrons with the atoms held, and +0.34 from the atoms' shifts. The harvesting figure e₃₁,f²/ε is up to 0.32 GPa, with the normal along (x, y, z) = (−0.48, 0.77, 0.42), where the film's relative permittivity is 10.4.", "In size, the largest longitudinal d is 8.7 pC/N, along (x, y, z) = (−0.40, 0.84, 0.37). The largest voltage coefficient g of a plate with electrodes on its faces, which is d over the free crystal's permittivity, both along its normal, is 125 mV m/N, along (x, y, z) = (0.14, 0.00, 0.99). The largest shear coefficient of any cut is 20.2 pC/N in size, with the field along b, and the shear in a plane that contains the field. The hydrostatic coefficient, which is the polarisation that an equal pressure on all sides gives, is 3.5 pC/N in size.", "Those oversensitive figures came out as follows: the shear k² 3.1%.", "The lowest vibration at Γ, at 15 cm⁻¹, is too near zero to tell whether the crystal would distort."]}, "run_times": {"this_property": ["r²SCAN+rVV10 finite-difference Γ-point phonons with their ground state (16 atoms, 36 k-points): 9.2 min on 16 vCPUs (AMD EPYC).", "r²SCAN DFPT permittivity and Born charges with their ground state (16 atoms, 36 k-points, further k-points of its own for the field's response): 68 s on 16 vCPUs (AMD EPYC).", "r²SCAN+rVV10 single point with Berry-phase polarisation, 9 runs (16 atoms, 5×5×5 k-mesh): 16 to 46 s each on 16 vCPUs (AMD EPYC), summing to 4.5 min.", "Together these used 4.0 vCPU-hours."]}}